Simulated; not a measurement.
{"formula": "Li2SnF6", "space_group": "P4_2/mnm", "property": "phonon spectrum", "method": {"name": "harmonic phonons by finite displacements in r²SCAN", "program": "The DFT code for the forces and phonopy 4.13 for the interpolation, with our own scripts for the force constants and sums", "known_error": "In our tests of r²SCAN on insulators without moments, the highest optical frequency at Γ, without any longitudinal shift, was typically 1.3% from the measured one (91 crystals) and the entropy at 298 K 1.2% (62), with nine in ten within about 6 and 4%, but one soft polar mode was 30% too low."}, "notes": ["The force constants are from frozen waves at 12 distinct wavevectors, on a superlattice that is at least 18 Å across.", "The LO–TO splitting is from Born charges and ε∞ found by perturbation theory with r²SCAN.", "The optical frequencies at Γ are without the shift of the longitudinal modes.", "The sums over the modes are given whether or not the crystal survives to each temperature, and leave out anharmonicity and thermal expansion.", "An instability between the calculated wavevectors could be missed, as could a weak one to a uniform strain.", "The Debye temperature is that of a Debye spectrum with the same mean frequency, and can lie far from the usual one, which rests on the sound waves.", "The dispersion's lines are in the reciprocal axes of the conventional cell, and run from Γ up to the wave that doubles the primitive cell. A point with * is interpolated, which is least sure for the lowest branches, and can make a real mode imaginary. At ζ = 0 the longitudinal modes have their shift for that direction.", "The values leave out spin–orbit coupling.", "The remaining notes are on the crystal's structure and ground state.", "The gap of a halide in r²SCAN is typically 25 to 35% too narrow, by our tests."], "values": {"has_imaginary_modes": false, "highest_frequency_cm-1": 632, "optical_frequencies_at_gamma_cm-1": [58, 73, 73, 110, 114, 150, 150, 164, 183, 183, 186, 186, 212, 214, 214, 223, 236, 236, 239, 239, 260, 267, 274, 274, 274, 277, 284, 286, 298, 301, 301, 318, 318, 353, 353, 362, 400, 408, 444, 478, 478, 497, 526, 530, 530, 544, 544, 557, 577, 592, 616], "highest_longitudinal_frequency_at_gamma_cm-1": 632, "frequencies_at_zone_boundary_cm-1": {"Z": [46, 46, 48, 48, 82, 82, 83, 83, 167, 167, 173, 173, 182, 182, 190, 190, 213, 213, 234, 234, 244, 244, 244, 244, 270, 270, 277, 277, 279, 279, 294, 294, 307, 307, 334, 334, 339, 339, 405, 405, 450, 450, 480, 480, 514, 514, 530, 530, 542, 542, 582, 582, 626, 626], "M": [79, 79, 95, 95, 101, 101, 122, 122, 129, 129, 159, 159, 168, 168, 173, 173, 203, 203, 204, 204, 204, 204, 260, 260, 277, 277, 284, 284, 287, 287, 293, 293, 326, 326, 336, 336, 378, 378, 397, 397, 414, 414, 488, 488, 523, 523, 531, 531, 560, 560, 570, 570, 580, 580], "A": [79, 79, 91, 91, 110, 110, 125, 125, 129, 129, 159, 159, 167, 167, 173, 173, 201, 201, 204, 204, 207, 207, 262, 262, 271, 271, 286, 286, 291, 291, 298, 298, 304, 304, 365, 365, 368, 368, 377, 377, 422, 422, 493, 493, 523, 523, 534, 534, 554, 554, 568, 568, 581, 581], "X": [85, 85, 86, 86, 111, 111, 123, 123, 131, 131, 161, 161, 179, 179, 189, 189, 215, 215, 227, 227, 243, 243, 246, 246, 254, 254, 269, 269, 274, 274, 298, 298, 318, 318, 324, 324, 377, 377, 398, 398, 432, 432, 468, 468, 493, 493, 545, 545, 574, 574, 582, 582, 602, 602], "R": [87, 87, 89, 89, 114, 114, 119, 119, 130, 130, 169, 169, 178, 178, 186, 186, 219, 219, 220, 220, 240, 240, 252, 252, 254, 254, 262, 262, 286, 286, 293, 293, 317, 317, 328, 328, 365, 365, 402, 402, 432, 432, 463, 463, 509, 509, 541, 541, 568, 568, 586, 586, 600, 600]}, "dispersion_cm-1": {"(ζ, 0, 0)": {"ζ = 0": [0, 0, 0, 58, 73, 73, 110, 114, 150, 150, 164, 183, 186, 186, 187, 212, 214, 223, 236, 236, 237, 239, 243, 260, 267, 274, 275, 275, 277, 284, 286, 298, 301, 318, 318, 346, 353, 362, 400, 405, 408, 444, 478, 478, 497, 526, 530, 540, 544, 557, 577, 592, 616, 624], "ζ = 1/4": [47, 56, 75, 80, 92, 95, 103, 113, 137, 157, 158, 168, 186, 193, 194, 195, 213, 218, 229, 232, 233, 236, 241, 261, 263, 266, 270, 272, 275, 276, 292, 295, 311, 319, 324, 335, 363, 376, 390, 408, 414, 446, 476, 485, 485, 486, 543, 544, 559, 574, 578, 590, 602, 618], "ζ = 1/2": [85, 85, 86, 86, 111, 111, 123, 123, 131, 131, 161, 161, 179, 179, 189, 189, 215, 215, 227, 227, 243, 243, 246, 246, 254, 254, 269, 269, 274, 274, 298, 298, 318, 318, 324, 324, 377, 377, 398, 398, 432, 432, 468, 468, 493, 493, 545, 545, 574, 574, 582, 582, 602, 602]}, "(ζ, ζ, 0)": {"ζ = 0": [0, 0, 0, 58, 73, 73, 110, 114, 150, 150, 164, 183, 186, 186, 187, 212, 214, 223, 236, 236, 237, 239, 243, 260, 267, 274, 275, 275, 277, 284, 286, 298, 301, 318, 318, 346, 353, 362, 400, 405, 408, 444, 478, 478, 497, 526, 530, 540, 544, 557, 577, 592, 616, 624], "ζ = 1/4": [56, 64, 81, 94, 99, 101, 112, 120, 138, 140, 156, 169, 175, 184, 188, 190, 205, 207, 220, 221, 237, 238, 245, 246, 255, 273, 274, 277, 278, 288, 290, 300, 314, 324, 324, 327, 372, 378, 389, 408, 411, 444, 471, 482, 491, 507, 530, 551, 561, 568, 575, 588, 591, 608], "ζ = 1/2": [79, 79, 95, 95, 101, 101, 122, 122, 129, 129, 159, 159, 168, 168, 173, 173, 203, 203, 204, 204, 204, 204, 260, 260, 277, 277, 284, 284, 287, 287, 293, 293, 326, 326, 336, 336, 378, 378, 397, 397, 414, 414, 488, 488, 523, 523, 531, 531, 560, 560, 570, 570, 580, 580]}, "(0, 0, ζ)": {"ζ = 0": [0, 0, 0, 58, 73, 73, 110, 114, 150, 150, 164, 183, 183, 186, 186, 212, 214, 214, 223, 236, 236, 239, 239, 260, 269, 274, 275, 275, 277, 284, 298, 301, 301, 318, 318, 320, 353, 353, 400, 408, 444, 459, 478, 478, 497, 526, 530, 530, 544, 544, 577, 592, 616, 632], "ζ = 1/4*": [24, 24, 45, 65, 65, 65, 100, 107, 156, 156, 173, 182, 182, 183, 183, 206, 213, 213, 229, 235, 235, 242, 242, 262, 264, 275, 275, 276, 276, 283, 297, 297, 301, 315, 324, 324, 348, 348, 402, 408, 446, 455, 479, 479, 503, 523, 530, 530, 543, 543, 578, 588, 620, 631], "ζ = 1/2": [46, 46, 48, 48, 82, 82, 83, 83, 167, 167, 173, 173, 182, 182, 190, 190, 213, 213, 234, 234, 244, 244, 244, 244, 270, 270, 277, 277, 279, 279, 294, 294, 307, 307, 334, 334, 339, 339, 405, 405, 450, 450, 480, 480, 514, 514, 530, 530, 542, 542, 582, 582, 626, 626]}}, "density_of_states": {"bin_width_cm-1": 40, "percent_of_modes": [0, 3, 10, 6, 11, 10, 13, 9, 5, 5, 5, 3, 6, 5, 8, 2]}, "mean_frequency_cm-1": 303, "mean_frequency_by_element_cm-1": {"Li": 337, "Sn": 217, "F": 306}, "debye_temperature_of_the_mean_frequency_K": 581, "widest_gap_cm-1": 0, "zero_point_energy_meV_per_atom": 56.3, "vibrational_free_energy_meV_per_atom": {"50 K": 56, "100 K": 54, "200 K": 44, "298 K": 25, "600 K": -70, "1000 K": -254}, "vibrational_entropy_J_per_K_mol_atoms": {"50 K": 1.4, "100 K": 5.5, "200 K": 14.5, "298 K": 22.0, "600 K": 37.6, "1000 K": 49.9}, "isochoric_heat_capacity_J_per_K_mol_atoms": {"50 K": 3.2, "100 K": 9.1, "200 K": 16.9, "298 K": 20.4, "600 K": 23.6, "1000 K": 24.5}, "isochoric_specific_heat_at_298_K_J_per_g_K": 0.746, "mean_on_site_force_constant_N_per_m": {"Li": 49, "Sn": 580, "F": 135}, "rms_displacement_along_one_axis_at_298_K_Å": {"Li": 0.126, "Sn": 0.082, "F": 0.113}, "rms_displacement_along_one_axis_at_0_K_Å": {"Li": 0.089, "Sn": 0.035, "F": 0.064}, "rms_displacement_by_axis_at_298_K_Å": {"Li": {"c": 0.114, "perpendicular to c": 0.132}, "Sn": {"c": 0.078, "perpendicular to c": 0.083}, "F": {"c": 0.104, "perpendicular to c": 0.117}}}, "structure": {"cell": {"a": 4.695, "c": 9.132}, "sites": [["Li", "4e", 0, 0, 0.3387], ["Sn", "2a", 0, 0, 0], ["F", "4f", 0.2982, 0.2982, 0], ["F", "8j", 0.3021, 0.3021, 0.3387]], "relaxed_in": "r²SCAN", "starting_structure": "a calculated one from the Materials Cloud three-dimensional crystals database, as copied in the data set Massive Atomic Diversity"}, "ground_state": {"method": "r²SCAN", "program": "dft", "energy_above_hull_meV_per_atom": 10, "magnetic_order": "none"}, "notes_on_the_results": {"notes": ["The zone's boundary is listed only where a wave doubles the cell. The softest mode there has 52% of its kinetic energy on Sn and 44% on F, and moves the atoms mostly perpendicular to c.", "The spectrum has no gap wider than 6 cm⁻¹.", "The remaining notes are on the crystal's structure and ground state.", "The crystal lies 10 meV per atom above another structure of this formula, one from the Materials Project in space group P-31m."]}, "run_times": {"this_property": ["r²SCAN single point, 11 runs (18 atoms, 64 k-points): 11 to 25 s each on 4 vCPUs (AMD EPYC), summing to 3.3 min.", "r²SCAN single point, 79 runs: from 9 s (36 atoms, 32 k-points) to 34 s (72 atoms, 16 k-points) on 16 vCPUs (AMD EPYC), summing to 23 min.", "r²SCAN DFPT permittivity and Born charges with their ground state (18 atoms, 75 k-points, further k-points of its own for the field's response): 11 s on 16 vCPUs (AMD EPYC).", "phonopy, phonon spectrum and thermal properties from given force constants (18 atoms): 3 s on 4 vCPUs (AMD EPYC).", "phonopy, phonon density of states from given force constants (18 atoms): 3 s on 4 vCPUs (AMD EPYC).", "phonopy, phonon dispersion from given force constants (18 atoms): 2 s on 4 vCPUs (AMD EPYC).", "Together these used 6.5 vCPU-hours."]}}